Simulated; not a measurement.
{"step": "SiBr3CH3* → SiBr2CH3* + Br*", "face": "NbSi₂(10-12)", "about": "Part of a network of reactions for the thermal atomic layer deposition of NbSi2 on itself. The slab was cut from the crystal at rev-vdW-DF2's lattice (a = 4.810, c = 6.607 Å), and is 7.6 Å thick, with its lowest 52% of atoms held and Si outermost. In rev-vdW-DF2 it had the lowest surface energy, by only 1 to 3%, of 24 endings of 6 low-index faces that aren't polar, each in its smallest cell, at chemical potentials midway between those of the film's equilibria with its two neighbouring solids. In rev-vdW-DF2's tests of this slab with Cl, CO and an adatom, a finer k-mesh than the energies' moved an energy of adsorption by up to 0.006 eV (0.5%), a wider cell (where the site was the same) by 0.01 eV (1.0%), and more held layers by 0.03 eV (2.5%), where the percentages are of those energies' mean size.", "method": "Plane-wave PAW DFT in our DFT code. rev-vdW-DF2 made the structures and vibrations, from starts that learned potentials proposed, and r²SCAN+rVV10, optB88-vdW and RPBE are single points on those structures. optB88-vdW is close kin to rev-vdW-DF2, so their agreement shows little, and RPBE has no dispersion, so it binds large fragments too weakly. A star marks what is adsorbed. Each fragment is alone in its cell on a clean face, where a film that grows is crowded and rough. Energies are electronic, with no zero-point energy unless they say so. The slab is Nb27Si60, with its lowest 45 atoms held, in a cell of 1.53 nm² by 27.5 Å, with a dipole correction. Its k-mesh is 2×2 shifted for structures and 3×3 shifted for energies, which are extrapolated from a Gaussian smearing of 0.2 eV. Each energy had a search for lower electronic states. rev-vdW-DF2's also tested for a magnet, and the other methods have spin only where it found one. Wavenumbers are with the slab held still, so by the reduced mass the stretch of a bond to one of its atoms is too low, by up to about half where that atom is much the lighter. Reactants and products are each at their lowest found, and apart, from runs that aren't among those timed here. For a metal complex that any cycle doses, a whole silane, H2, O2, O3 and N2O, that is only among the forms in which it lands from the gas. Free molecules and solids were relaxed in rev-vdW-DF2 too, in cells and meshes of their own, and each method has one cutoff for them and the slab. Atoms count as bonded within 1.22 times the sum of their covalent radii plus 0.1 Å, and hollows of different stacking aren't told apart.", "search": "The learned potential PET-MAD began 18 scans and 40 guesses with the bonds half made, and refined the lowest, which it also tried at 24 other places. Another learned potential climbed from 32 copies of the lowest tops. DFT tried 4 of the lowest paths, and a lower one may exist. Moves between sites and conformers are taken to be faster than the step. One calculator jumped between all these structures, which is the likely cause of any warning on its trajectory's energy.", "known_errors": ["Against 15 barriers of small molecules on Ru, Rh, Ir and NiAl, derived from measurements (three are those of functionals that match molecular beams, one of them RPBE), the mean absolute error was 0.41 eV (46% of the mean size) in rev-vdW-DF2, 0.50 (55%) in r²SCAN+rVV10, 0.35 (39%) in optB88-vdW and 0.16 (18%) in RPBE. On average rev-vdW-DF2 put the 7 from the gas 0.56 eV (77%) too low, the 5 splittings on the surface 0.29 eV (31%) too low and the 3 recombinations 0.28 eV (22%) too high. In rev-vdW-DF2, 29 differences between them of over 0.2 eV (0.87 on average) were 58% off, and 86% had the right sign. So rev-vdW-DF2 missed our pass mark (0.2 eV and 25%, with differences under 50% off and 85% right in sign). RPBE met it. Trends between faces are barely tested. No measured case had a halogen, a precursor or a large ligand, or was on Mo or a silicide.", "A random 162 steps were searched again on PET-MAD alone, about three times as hard and from another seed. In rev-vdW-DF2 its top was over 0.1 eV lower (about 14% of a typical barrier) in 24, and that much higher in 11. Only 10 of the lower ones were converged saddles that lead to the products, and those were at most 0.5 eV lower.", "As a test of the program alone, VASP made r²SCAN+rVV10 single points on the same structures for 1099 steps of smaller fragments without spin. Its barriers differed from our DFT code's by a mean 0.004 eV (0.6% of their mean size), and by at most 0.03."], "outcome": "The top is a saddle that was converged on DFT's forces, with a negative curvature along its mode. DFT relaxations from its two sides gave the structures before and after it. Those could stop at 0.05 eV/Å, so either may be a shelf and no true minimum.", "top_above_the_reactants_eV": {"rev-vdW-DF2": 0.38, "r²SCAN+rVV10": 0.33, "optB88-vdW": 0.39, "RPBE": 0.56, "range": "0.23 eV, 55% of their mean size (0.06 eV without RPBE)"}, "top_above_the_free_molecule_eV": {"rev-vdW-DF2": -0.11, "r²SCAN+rVV10": -0.17, "optB88-vdW": -0.17, "RPBE": 0.93, "range": "1.10 eV, 319% of their mean size (0.06 eV without RPBE)", "signs": "differ, but only by RPBE's"}, "reaction_energy_eV": {"rev-vdW-DF2": -1.27, "r²SCAN+rVV10": -1.22, "optB88-vdW": -1.15, "RPBE": -0.79, "range": "0.48 eV, 43% of their mean size (0.12 eV without RPBE)", "signs": "agree"}, "rates": {"about": "By transition-state theory, at kT/h over the highest in free energy of the top and the two sides, with no tunnelling, diffusion or count of equivalent paths. Where two fragments meet, a constant is per site, and is to be multiplied by both coverages. The adsorbate's atoms vibrate harmonically on a rigid slab, with imaginary modes and those under 50 cm⁻¹ raised to that, which understates the entropy of what is loosely bound.", "°C": [200, 300, 400], "forward": {"rev-vdW-DF2_zero_point_change_to_the_top_eV": -0.02, "rev-vdW-DF2_prefactor_over_the_top_at_300_°C_per_s": "3.3e+12", "log10_rate_constant_per_s": {"rev-vdW-DF2": [8.7, 9.4, 9.9], "r²SCAN+rVV10": [9.2, 9.8, 10.2], "optB88-vdW": [8.5, 9.2, 9.7], "RPBE": [6.8, 7.8, 8.5], "range": [2.4, 2.0, 1.7], "range_without_RPBE": [0.7, 0.6, 0.5]}}, "backward": {"rev-vdW-DF2_zero_point_change_to_the_top_eV": 0.01, "rev-vdW-DF2_prefactor_over_the_top_at_300_°C_per_s": "3.3e+12", "log10_rate_constant_per_s": {"rev-vdW-DF2": [-5.0, -2.0, 0.2], "r²SCAN+rVV10": [-4.0, -1.1, 0.9], "optB88-vdW": [-4.0, -1.1, 0.9], "RPBE": [-1.9, 0.7, 2.4], "range": [3.1, 2.7, 2.2], "range_without_RPBE": [1.0, 0.9, 0.7]}}, "from_the_gas": {"about": "Of an ideal gas that is trapped at every collision, and then either leaves or takes this step, on 15 sites a nm².", "collisions_per_site_and_s_at_10_Pa": [4800.0, 4400.0, 4000.0], "log10_chance_per_collision": {"rev-vdW-DF2": [-3.7, -3.7, -3.7], "r²SCAN+rVV10": [-3.0, -3.1, -3.2], "optB88-vdW": [-3.0, -3.1, -3.2], "RPBE": [-14.7, -12.8, -11.5], "range": [11.7, 9.7, 8.3], "range_without_RPBE": [0.7, 0.6, 0.5]}}}, "in_rev-vdW-DF2": {"apart": {"SiBr3CH3*": "Br to 1 Nb", "Br*": "Br to 1 Nb and 1 Si", "SiBr2CH3*": "Si to 1 Nb; Br to 1 Nb"}, "along_the_path": {"before": {"eV_against_the_top_on_the_structures_mesh": -0.24, "parting_Si5–Br8_Å": 2.3, "bonded": "Br to 1 Nb"}, "top": {"eV_against_the_top_on_the_structures_mesh": 0.0, "parting_Si5–Br8_Å": 2.35, "bonded": "Br to 1 Nb (×2)"}, "after": {"eV_against_the_top_on_the_structures_mesh": -1.42, "parting_Si5–Br8_Å": 3.89, "bonded": "Si to 1 Si; Br to 1 Nb; Br to 1 Nb and 1 Si"}}, "at_the_top": {"bonds_to_the_slab_Å": {"Br7–Nb(s)": [3.14], "Br8–Nb(s)": [2.9]}, "own_bonds_Å": {"C1–H2": 1.1, "C1–H3": 1.1, "C1–H4": 1.1, "C1–Si5": 1.86, "Si5–Br6": 2.24, "Si5–Br7": 2.29, "Si5–Br8": 2.35}, "bader_charge_e": -0.1, "bader_charges_e": {"C1": -0.74, "H2": 0.05, "H3": 0.05, "H4": 0.05, "Si5": 2.33, "Br6": -0.64, "Br7": -0.62, "Br8": -0.59}, "work_function_eV": {"clean": 4.98, "with_it": 4.58}, "d_band_centre_of_the_bonded_atoms_when_clean_eV": 0.64, "largest_move_of_a_slab_atom_Å": 0.77, "wavenumbers_cm-1": "44i 17 28 37 47 57 85 99 114 135 156 183 256 361 385 696 777 789 1228 1383 1384 2937 3026 3032", "structure_Å": "C1 0.00 0.00 3.08; H2 -0.81 -0.71 2.85; H3 -0.04 0.82 2.36; H4 -0.13 0.39 4.10; Si5 1.64 -0.88 3.00; Br6 2.20 -1.54 5.07; Br7 3.38 0.52 2.47; Br8 1.53 -2.99 1.98; Nb(s) 3.58 0.49 -0.67; Nb(s) 0.37 -3.07 -0.68"}}, "notes": ["SiBr3CH3* is taken as it lands from the gas, with no full bond from its Si to the slab. A form with one may be much lower, and may be the one in which it lands on another face.", "In RPBE the reactant lies above the free molecule at this structure, so that method's rates here mean little."], "notes_on_the_results": {"doubts": ["The top moves an atom of the slab by 0.77 Å, so it doesn't simply lie on the face as that was cut."]}, "run_times": ["a search for a fragment's poses with the learned potential PET-MAD (95 atoms): 889 s on 16 vCPUs (Intel Xeon).", "a search for a step's saddles with the learned potential PET-MAD (95 atoms): 1,097 s on 16 vCPUs (AMD EPYC).", "rev-vdW-DF2 search for a saddle and its ends in our DFT code, with the learned potential PET-MAD choosing the steps, 2 runs (95 atoms): 1,735 to 1,940 s each on 16 vCPUs (Intel Xeon).", "rev-vdW-DF2 relaxation of a slab in our DFT code (87 atoms): 33 s on 16 vCPUs (AMD EPYC).", "rev-vdW-DF2 single point on a slab in our DFT code, with a search for lower electronic states, 3 runs (87 to 95 atoms): 26 to 355 s each on 16 vCPUs (AMD EPYC).", "r²SCAN+rVV10 single point on a slab in our DFT code, with a search for lower electronic states, 2 runs (87 to 95 atoms): 167 to 195 s each on 16 vCPUs (AMD EPYC).", "optB88-vdW single point on a slab in our DFT code, with a search for lower electronic states, 2 runs (87 to 95 atoms): 63 to 78 s each on 16 vCPUs (AMD EPYC, Intel Xeon).", "RPBE single point on a slab in our DFT code, with a search for lower electronic states, 2 runs (87 to 95 atoms): 49 to 90 s each on 16 vCPUs (AMD EPYC, Intel Xeon).", "searches for saddles and their ends with a learned potential, and not DFT (95 atoms): 7 s on one shared H100.", "rev-vdW-DF2 force constants of an adsorbate by finite differences in our DFT code, 2 runs (95 atoms): 485 to 764 s each on 16 vCPUs (Intel Xeon)."]}